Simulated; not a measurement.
{"formula": "CoNbTe2", "space_group": "P2_1/c", "property": "magnetocrystalline anisotropy and orbital moments", "method": {"name": "r²SCAN with spin–orbit coupling, in the projected form, by second variation, summed by tetrahedra, without the spins' canting", "program": "dft", "known_error": "On 20 ferromagnetic metals in our tests, given their measured structures and orders, it had the measured easy direction for 16 and the anisotropy constant within a factor of two for 10, but another order can reverse its sign. r²SCAN has no unique form for spins that can tilt. On 60 random magnets with small cells, in the DFT code but with smearing, older PAW data and coarser k-meshes, the spin–orbit part in its multicollinear form, which we trust less, differed from the projected form's by a median of 21%, and had the other sign for 6."}, "notes": ["The anisotropy is for 0 K, and includes the dipolar energy. We haven't tested the orbital moments against measurements.", "The remaining notes are on the crystal's structure and ground state.", "A real form can lie above another if it is made at high pressure or temperature. DFT can also misrank two forms, as r²SCAN puts rutile above anatase, and hcp Co above bcc.", "r²SCAN+rVV10 can give a metal moments that are too large, or that the real one lacks, and can choose the wrong order."], "structure": {"cell": {"a": 8.267, "b": 6.293, "c": 7.872, "beta": 117.22}, "sites": [["Co", "4e", 0.1122, 0.1487, 0.0575], ["Nb", "4e", 0.0139, 0.5166, 0.8052], ["Te", "4e", 0.2239, 0.7438, 0.634], ["Te", "4e", 0.3167, 0.2489, 0.9085]], "relaxed_in": "r²SCAN+rVV10", "starting_structure": "a measured one from the Crystallography Open Database"}, "values": {"anisotropy_constant_MJ_per_m3": 0.61, "anisotropy_energy_meV_per_magnetic_atom": 0.34, "easy_axis": "[0.95 0 1]", "hard_axis": "b", "direction_is_clear_of_the_k_point_error": true, "orbital_moments_μB": {"spins along [0.95 0 1]": {"Co": 0.075, "Nb": -0.004}, "spins along [−0.97 0 1]": {"Co": 0.071, "Nb": -0.008}}}, "ground_state": {"method": "r²SCAN+rVV10", "program": "dft", "energy_above_hull_meV_per_atom": 76, "magnetic_order": "antiferromagnetic"}, "notes_on_the_results": {"notes": ["In the calculated order, spins are parallel out to 2.50 Å, and opposed in all of the Co–Co pairs at 4.14 Å and in none at 4.72 Å. The real crystal's pattern can be another.", "Spin–orbit coupling is added to the collinear state by second variation. In r²SCAN the spin moments within atomic spheres are Co ±1.23, Nb ±0.06 μB.", "The easiest direction is [0.95 0 1]. Spins along [−0.97 0 1] cost 0.344 meV per magnetic atom more, and along b, the hardest, 0.516. The barrier between the first two is K = 0.61 MJ/m³, to within about 0.02 from the k-points and how they are summed.", "In meV per magnetic atom, the energy along [−0.97 0 1] less that along [0.95 0 1] is made of +0.359 from spin–orbit coupling in second variation with smearing, −0.019 from removing the smearing and +0.004 from the dipolar fields between the atoms (without a sample's shape). Half the change in each element's spin–orbit energy is Co +0.155, Nb +0.069, Te +0.106. That splits what two elements cause together equally between them, and would add up to the first part if second order were exact.", "Orbital moments are means over a site's atoms, projected on orthogonalised (Löwdin) atomic orbitals, in second variation, and positive where parallel to the atom's spin.", "The dipolar part is summed over the spin density of the run without spin–orbit coupling. It leaves out each atom's field on itself, taking an atom to be all the points that lie nearest to it.", "In its projected form, r²SCAN sees the spin density only along the direction that is being tested, so a tilt of the spins away from that direction has no exchange field. Symmetry lets the spins cant when they lie along some of these directions. The projected form leaves out the energy of that canting, which can exceed the whole anisotropy, and reverse its sign.", "The finest k-mesh has 1,008 points. The directions' energies are summed on it by tetrahedra, which have no smearing but converge more slowly with the k-mesh. The density, the spin and orbital moments and the elements' shares have a Gaussian smearing of 0.1 eV. The PAW data and the cutoff, of 561 eV, are the defaults of the DFT code.", "The remaining notes are on the crystal's structure and ground state.", "The crystal lies 76 meV per atom above another structure of this formula, one built by analogy with a form of CoTaTe₂, in space group P3m1."]}, "run_times": {"this_property": ["r²SCAN single point (16 atoms, 126 k-points, spin-polarised): 56 s on 16 vCPUs (Intel Xeon).", "NumPy and SciPy, dipolar sum over the spin density: 7 s on 16 vCPUs (Intel Xeon).", "r²SCAN single point with force-theorem magnetic anisotropy, continued from the converged state (16 atoms, 126 k-points, 1,008-point k-mesh for the non-self-consistent bands, spin-polarised): 9.6 min on 16 vCPUs (Intel Xeon).", "Together these used 2.8 vCPU-hours."]}}